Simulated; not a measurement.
{"formula": "Cu5Al", "space_group": "P-62m", "property": "electric field gradients and quadrupole couplings", "method": {"name": "r²SCAN", "program": "dft", "known_error": "In our tests on 74 crystals, 83 quadrupole couplings of various elements lay typically 10% from the measured ones, and within 25% four times in five, though small ones can be far off."}, "notes": ["The gradients are for atoms at rest. Vzz is the tensor's principal value of largest size. A coupling is the size of eQVzz/h, for the isotope's tabulated quadrupole moment Q (Stone, IAEA, INDC(NDS)-0833, 2021). A site's number counts its element's sites in the structure's order."], "caution": "Some of these results are doubtful; see the notes after them.", "values": {"sites": {"Cu1": {"Vzz_1e21_V_per_m2": -1.08, "asymmetry": 0.0, "Vzz_axis": "along c", "isotope": "63Cu", "quadrupole_coupling_size_MHz": 5.72, "highest_NQR_line_MHz": 2.86}, "Cu2": {"Vzz_1e21_V_per_m2": -0.71, "asymmetry": 0.94, "Vzz_axis": "at right angles to c (towards a neighbouring Cu)", "isotope": "63Cu", "quadrupole_coupling_size_MHz": 3.8, "highest_NQR_line_MHz": 2.17}, "Al": {"Vzz_1e21_V_per_m2": 0.13, "asymmetry": 0.0, "isotope": "27Al", "quadrupole_coupling_size_MHz": 0.449, "highest_NQR_line_MHz": 0.135}}}, "structure": {"cell": {"a": 4.433, "c": 4.176}, "sites": [["Cu", "2c", "1/3", "2/3", 0], ["Cu", "3g", 0.3351, 0, 0.5], ["Al", "1a", 0, 0, 0]], "relaxed_in": "r²SCAN", "starting_structure": "a calculated one from the Alexandria database"}, "ground_state": {"method": "r²SCAN", "program": "dft", "energy_above_hull_meV_per_atom": 0, "magnetic_order": "none"}, "notes_on_the_results": {"notes": ["At Cu2, a coarser mesh of k-points changes the gradient by 9%.", "By Löwdin's projections, Cu1's d orbitals hold 9.76 electrons, and dxy + dx²−y² − (dxz + dyz)/2 − dz² is −0.03, with z along the axis of Vzz; Cu2's d orbitals hold 9.77 electrons, and dxy + dx²−y² − (dxz + dyz)/2 − dz² is −0.02, with z along the axis of Vzz. These counts move charge from anions to cations, so they compare only between sites with like neighbours, and to about 0.03 electron. A positive imbalance makes Vzz more positive, but uneven p orbitals, which aren't counted, often outweigh it.", "At Al, a coarser mesh of k-points may change the gradient by up to a quarter, or by 0.04 × 10²¹ V/m² where it is small.", "Where the asymmetry is near 1, Vzz's sign and axis say little."]}, "run_times": {"this_property": ["r²SCAN single point with electric field gradients, 2 runs (6 atoms): 23 s (2,940 k-points) and 46 s (7,220 k-points) on 4 vCPUs (AMD EPYC).", "r²SCAN single point (6 atoms, 1,452 k-points): 14 s on 4 vCPUs (AMD EPYC).", "Together these used 5.5 vCPU-minutes."]}}